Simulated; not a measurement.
{"formula": "Mg14ZnNiO16", "space_group": "Pmmm", "property": "altermagnetism and spin splitting", "method": {"name": "r²SCAN+U (U = 2.4 eV on Ni)", "program": "dft", "known_error": "Its classing of a given order agreed with a second analysis for all 137 antiferromagnets in our tests, so it is as sure as the calculated order and structure."}, "notes": ["The remaining notes are on the crystal's structure and ground state.", "In our tests on oxides of divalent Mn or Ni, the gap in r²SCAN with a U was mostly too narrow, by up to 1.8 eV.", "r²SCAN+U can choose the wrong magnetic order, or give one to a crystal that really has none."], "structure": {"cell": {"a": 4.207, "b": 8.412, "c": 8.417}, "sites": [["Mg", "1a", 0, 0, 0], ["Mg", "1c", 0, 0, 0.5], ["Mg", "2o", 0.5, 0.2503, 0], ["Mg", "2p", 0.5, 0.2512, 0.5], ["Mg", "2s", 0.5, 0, 0.2501], ["Mg", "2t", 0.5, 0.5, 0.2511], ["Mg", "4u", 0, 0.2508, 0.2505], ["Zn", "1e", 0, 0.5, 0], ["Ni", "1g", 0, 0.5, 0.5], ["O", "1b", 0.5, 0, 0], ["O", "1d", 0.5, 0, 0.5], ["O", "1f", 0.5, 0.5, 0], ["O", "1h", 0.5, 0.5, 0.5], ["O", "2m", 0, 0.2473, 0], ["O", "2n", 0, 0.2487, 0.5], ["O", "2q", 0, 0, 0.2503], ["O", "2r", 0, 0.5, 0.2519], ["O", "4v", 0.5, 0.2508, 0.25]], "relaxed_in": "r²SCAN+U (U = 2.4 eV on Ni)", "starting_structure": "a calculated one from the Materials Project"}, "values": {"is_altermagnet": false, "largest_spin_moment_within_a_sphere_μB": 1.67}, "ground_state": {"method": "r²SCAN+U", "program": "dft", "energy_above_hull_meV_per_atom": 6, "magnetic_order": "antiferromagnetic"}, "notes_on_the_results": {"notes": ["In the calculated order, spins are opposed in all of the Ni–Ni pairs at 4.21 Å. The real crystal's pattern can be another.", "It isn't an altermagnet, since a translation takes one spin's atoms to the other's, which makes the two spins' bands the same at every k-point. None of the orders that were searched is one."]}}